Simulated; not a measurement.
{"formula": "In2O3", "space_group": "R-3c", "property": "self-trapping of a carrier as a small polaron", "of": {"carrier": "electron"}, "method": {"name": "r²SCAN supercell at one k-point, searched from several distortions in PBEsol, with the carrier's self-interaction avoided by taking its energy from an orbital of the distorted, neutral cell and its forces from a run with a twentieth of it", "program": "VASP 6.6.1, with our DFT code for the permittivities", "known_error": "In 34 cases in oxides and halides, of which only three were free holes, it agreed with measurement on whether a carrier traps itself."}, "notes": ["A starting distortion around a single atom was calculated for In, and for no other element.", "The remaining notes are on the crystal's structure and ground state.", "The measured crystal that matches it was made under high pressure, and may be only metastable at normal pressure.", "A real form can lie above another if it is made at high pressure or temperature. DFT can also misrank two forms, as r²SCAN puts rutile above anatase, and hcp Co above bcc.", "The gap of an oxide of Zn, Cd, In or tetravalent Sn in r²SCAN is often half the real one."], "caution": "The crystal's structure or ground state is in some doubt; see the notes after the results.", "values": {"trapping_energy_eV": 0.0}, "structure": {"cell": {"a": 5.508, "c": 14.561}, "sites": [["In", "12c", 0, 0, 0.143], ["O", "18e", 0.2966, 0, 0.25]], "relaxed_in": "r²SCAN", "starting_structure": "a measured one from the Crystallography Open Database"}, "ground_state": {"method": "r²SCAN", "program": "our DFT code", "energy_above_hull_meV_per_atom": 21, "magnetic_order": "none"}, "notes_on_the_results": {"notes": ["The supercell has 60 atoms, and its images lie 9.7 Å apart. In that cell, at one mean-value k-point, away from Γ, VASP relaxed two starting distortions with PBEsol, in which none bound the electron, and then the likeliest of them with r²SCAN. In r²SCAN, at that k-point, the undistorted cell's lowest empty orbital is 50% on O and 50% on In, counting only what lies within spheres about the atoms, which would miss much of it if it is s-like.", "No self-trapped electron was found. From the likeliest starting structure it spread too far to count as localised in both functionals, even when the forces that it exerts on the atoms were artificially increased. So the trapping energy is given as 0. A large polaron, wider than the cell, isn't ruled out.", "The remaining notes are on the crystal's structure and ground state.", "The crystal lies 21 meV per atom above another structure of this formula, a measured one (COD 2310009) in space group Ia-3."]}, "run_times": {"this_property": ["Our DFT code, r²SCAN single point (10 atoms, 4×4×4 k-mesh): 6 s on 4 vCPUs (Intel Xeon Platinum 8488C).", "Our DFT code, r²SCAN DFPT Γ-point phonons, permittivity and Born charges with their ground state (10 atoms, 5×5×5 k-mesh, further k-points of its own for the field's response): 52 s on 4 vCPUs (Intel Xeon 6975P-C).", "pydefect, finite-size charge corrections: 2 s on 4 vCPUs (Intel Xeon)."]}}